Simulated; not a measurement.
{"formula": "MgAg4", "space_group": "Immm", "property": "relaxed structure and formation energy", "method": {"name": "r²SCAN", "program": "dft", "known_error": "On alloys and other crystals with few anions or none in our tests, it missed measured formation enthalpies by 0.05 eV per atom and volumes by 1.5% on average. Its competing phases and elements may have used any of our builds. Put on one zero, their energies agreed within 0.13 meV per atom in nine of ten, but about one magnetic run in fifty ended in another state."}, "notes": ["A learned potential took the relaxation's first steps, and DFT finished it. No distortion of lower symmetry was looked for, except any that an order of spins or orbitals brings, so the crystal may be unstable against one.", "The hull is built from a list of measured and predicted phases of these elements, in the same method. Most of those were relaxed by a learned potential and then loosely by DFT, which in a few left the potential's cell as it was.", "In our tests the cohesive energies of 22 transition metals missed by 0.4 eV per atom on average, and a compound carries its elements' errors in proportion.", "The states at the Fermi level are averaged over about 0.1 eV.", "A label such as Ag1 counts that element's sites, in the structure's order.", "The formation energy is relative to hcp Mg and fcc Ag."], "values": {"formation_energy_eV_per_atom": -0.081, "energy_above_hull_meV_per_atom": 23, "cohesive_energy_eV_per_atom": 2.72, "band_gap_eV": 0.0, "states_at_fermi_level_per_eV_per_atom": 0.27, "unenhanced_sommerfeld_coefficient_mJ_per_K2_per_mol_of_atoms": 0.64, "density_g_per_cm3": 8.65, "volume_Å3_per_atom": 17.51, "magnetic_order": "none", "dimensions_of_bonding": 3, "is_polar": false, "nearest_neighbours_Å": {"Ag–Ag": 2.88, "Mg–Ag": 2.89}, "neighbours": {"Mg": "10 Ag (8 at 2.89 and 2 at 2.95 Å) and 2 Mg at 3.01 Å [cuboctahedron]", "Ag1": "11 Ag at 2.88 to 3.01 Å and 1 Mg at 2.95 Å [cuboctahedron]", "Ag2": "4 Mg at 2.89 Å and 8 Ag (4 at 2.89, 2 at 2.94 and 2 at 3.01 Å) [cuboctahedron]"}, "lowest_mixture_of_other_formulas": [{"formula": "Mg3Ag13", "space_group": "P4mm", "share_of_atoms": 0.8, "formation_energy_eV_per_atom": -0.098, "structure_is_by_analogy": true}, {"formula": "MgAg3", "space_group": "Cmcm", "share_of_atoms": 0.2, "formation_energy_eV_per_atom": -0.13, "structure_is_by_analogy": true}], "energy_above_that_mixture_meV_per_atom": 23}, "structure": {"cell": {"a": 3.012, "b": 3.951, "c": 14.714}, "sites": [["Mg", "2a", 0, 0, 0], ["Ag", "4i", 0, 0, 0.2002], ["Ag", "4i", 0, 0, 0.4002]], "relaxed_in": "r²SCAN", "before_relaxation": {"source": "a calculated one from the Alexandria database", "space_group": "Immm", "cell": {"a": 3.07, "b": 3.964, "c": 14.839}, "sites": [["Mg", "2a", 0, 0, 0], ["Ag", "4i", 0, 0, 0.1997], ["Ag", "4i", 0, 0, 0.4013]]}}, "notes_on_the_results": {"notes": ["Another structure of this formula, one from Alexandria in space group I4/m, lies 22 meV per atom below the crystal. That structure has a formation energy of −0.103 eV per atom and 17.5 Å³ per atom, and is listed with 5 atoms in its primitive cell. On its own mesh of k-points, that structure's gap is zero in r²SCAN.", "No lower state came from starting with parallel spins."]}, "run_times": {"relaxation_and_ground_state": ["The learned potential PET-MAD, first guess at the structure, which DFT may not use (5 atoms): 10 s on 4 vCPUs (AMD EPYC).", "r²SCAN single point, 5 runs (5 atoms): from 7 s (120 k-points, spin-polarised) to 15 s (400 k-points, light settings) on 4 vCPUs, summing to 56 s.", "r²SCAN relaxation (5 atoms, 480 k-points, 6 steps): 13 s on 4 vCPUs (AMD EPYC).", "r²SCAN relaxation (5 atoms, 1,200 k-points, 6 steps): 10 s on 16 vCPUs (Intel Xeon).", "r²SCAN single point with band energies (5 atoms, 512 k-points, bands at 420 k-points): 53 s on 4 vCPUs (Intel Xeon).", "Together these used 11 vCPU-minutes."]}}